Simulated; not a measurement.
{"material": "amorphous Sb₁₂In₁₁Te₇₇", "nominal_atomic_percent": {"In": 11.0, "Sb": 12.0, "Te": 77.0}, "how_its_cells_were_made": "A learned potential (a NEP) cooled 6 melts of about 100 atoms (starting temperature 1200 K) at 0.7 to 2.1 K/ps, under 0.3 GPa, and another, PET-MAD, annealed them. VASP, in r²SCAN+rVV10 without spin, then relaxed each glass's atoms and volume at 0 K. The melts were cooled under a load, which was chosen to bring six trial glasses near their measured densities. So fast a quench leaves more disorder than a real glass has, and the composition may really crystallise or unmix.", "cell": "Number 2 of 6. One cell's values scatter about the glass's.", "atoms_in_the_cell": {"In": 11, "Sb": 13, "Te": 78}, "structure": {"method": "A learned potential's quench, last relaxed in r²SCAN+rVV10 by our DFT code.", "cubic_cell_side_angstrom": 15.327, "positions_angstrom": {"In": [[9.24, 10.73, 8.56], [0.67, 0.3, 2.47], [9.49, 5.41, 11.24], [6.19, 4.68, 12.02], [1.33, 3.22, 8.39], [4.31, 11.72, 8.5], [14.18, 4.32, 12.02], [11.45, 14.15, 4.56], [13.45, 9.13, 5.71], [9.13, 13.5, 14.06], [5.05, 0.54, 11.22]], "Sb": [[5.74, 6.89, 3.15], [9.19, 14.01, 10.19], [0.76, 3.81, 4.6], [6.68, 7.64, 7.26], [5.79, 14.82, 0.8], [9.79, 6.41, 3.71], [13.77, 0.84, 14.52], [9.02, 11.62, 2.56], [1.63, 12.09, 0.74], [13.09, 2.39, 5.65], [4.16, 7.58, 10.47], [13.34, 11.27, 9.29], [8.29, 5.88, 15.11]], "Te": [[0.6, 5.53, 6.8], [1.73, 11.18, 9.89], [1.23, 13.24, 11.83], [0.17, 11.23, 13.6], [13.87, 6.78, 4.11], [12.06, 8.04, 12.02], [4.21, 1.8, 3.19], [4.03, 3.74, 9.12], [9.65, 3.63, 7.04], [0.83, 1.68, 13.29], [0.79, 5.38, 0.49], [5.83, 13.03, 10.73], [7.31, 5.31, 9.45], [0.08, 9.97, 2.18], [3.93, 10.45, 5.72], [12.99, 14.51, 12.32], [6.78, 1.41, 7.05], [2.87, 7.82, 6.17], [12.12, 7.62, 2.14], [13.8, 14.96, 5.87], [14.61, 13.57, 1.13], [14.62, 2.12, 10.04], [8.54, 3.5, 13.11], [6.47, 9.6, 5.04], [0.06, 11.06, 5.04], [13.83, 2.21, 2.68], [3.2, 4.41, 3.19], [3.92, 8.42, 0.62], [5.0, 13.69, 3.82], [10.42, 0.22, 12.4], [10.37, 1.89, 4.94], [6.15, 7.19, 13.32], [5.93, 11.96, 1.35], [3.04, 6.07, 14.51], [7.32, 1.55, 9.72], [9.96, 10.21, 0.13], [9.7, 4.12, 1.92], [12.02, 2.78, 8.74], [11.65, 0.38, 2.05], [14.14, 6.77, 14.18], [5.89, 4.63, 1.04], [8.98, 14.3, 1.57], [3.89, 3.08, 12.18], [7.33, 11.09, 14.18], [11.37, 14.76, 8.48], [12.19, 3.09, 13.61], [0.42, 8.16, 11.78], [2.26, 8.32, 2.76], [11.5, 12.18, 7.32], [9.47, 8.11, 7.61], [4.77, 12.06, 13.08], [12.29, 5.28, 0.38], [0.15, 12.44, 7.74], [5.99, 9.54, 9.52], [7.18, 2.7, 2.59], [3.31, 14.6, 14.65], [11.85, 11.63, 3.16], [1.19, 5.59, 11.06], [7.3, 5.45, 5.12], [11.68, 5.44, 5.83], [8.49, 13.6, 5.03], [2.58, 0.05, 9.72], [5.02, 3.44, 6.42], [7.5, 12.74, 7.55], [11.65, 12.1, 14.3], [2.25, 13.51, 3.59], [10.71, 9.73, 5.04], [13.39, 8.64, 8.44], [1.9, 8.22, 8.73], [7.91, 8.12, 1.79], [3.65, 14.31, 7.44], [1.63, 1.58, 6.03], [2.34, 1.71, 0.48], [12.13, 5.66, 10.27], [6.91, 0.2, 13.6], [10.03, 11.41, 11.11], [9.28, 7.9, 12.56], [2.9, 9.43, 12.33]]}}, "density": {"method": "The volume that VASP's r²SCAN+rVV10 gave after the learned potential's quench.", "known_error": "It was about 4% under the measured density in 32 chalcogenide glasses and films.", "g_per_cm3": 5.9}, "thermal_conductivity": {"method": "Calculated by the harmonic theory of Allen and Feldman, in r²SCAN+rVV10 without spin, by our plane-wave PAW DFT code. That relaxed the cell's atoms again at its volume, to 0.003 eV/Å, and found its force constants by perturbation theory, at 300 eV and Γ. They were interpolated to 4×4×4 wavevectors. The long-ranged forces of the Born charges are left out in this cell, where the filled and empty levels at that k-point, which may be a defect's, lie within 0.5 eV, and the levels there are smeared by 0.05 eV. A mode's diffusivity sums its couplings to the others by the heat flux, and we gave that sum's delta function a Gaussian's standard deviation of 0.26 meV, which is four spacings of the lower half of the modes. The modes have Bose–Einstein statistics, and the structure is frozen at every temperature. Anharmonicity, the long free paths of sound waves, any electrons' heat and a film's interfaces are left out.", "known_error": "It usually reads low, and it failed its check on changes. For about 35 chalcogenide glasses and films at room temperature, it gave a median of about 0.75 of the measured value, and 0.6 to 1.15 for eight in ten. Most bulk selenides read about 0.7, as did Ge₂Sb₂Te₅, the best-measured film, while one laboratory's films and two Te-rich glasses mostly read high. It followed the changes among bulk Ge–Ga–Se glasses, but among like tellurides it did worse than assuming none. Other temperatures are unchecked, and many such glasses soften or crystallise below 600 K.", "at_300_k_w_per_m_k": 0.137, "along_x_y_and_z_at_300_k_w_per_m_k": [0.141, 0.122, 0.148], "by_temperature_w_per_m_k": {"100 K": 0.13, "150 K": 0.134, "200 K": 0.136, "250 K": 0.136, "300 K": 0.137, "400 K": 0.137, "500 K": 0.138, "600 K": 0.138}}, "notes_on_the_results": {"remarks": ["1 of the 6 melts showed Bragg peaks at first, and ended amorphous only when cooled again, faster."]}, "run_times": ["r²SCAN+rVV10 relaxation, perturbation theory and Allen–Feldman sums in our DFT code (102 atoms): 4,079 s on 16 vCPUs (AMD EPYC)."]}